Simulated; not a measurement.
{"formula": "Mg2ZnO3", "space_group": "Cc", "property": "lattice thermal conductivity", "of": {"temperature_K": 300}, "method": {"name": "the phonons' Boltzmann equation with three-phonon, four-phonon and isotope scattering, and wave-like tunnelling between branches, on forces from r²SCAN", "program": "The DFT code, phono3py 4.13 and FourPhonon 1.3, with our own scripts for the force constants", "known_error": "In our test of r²SCAN near 300 K on 44 crystals that are bonded in three dimensions, it lay typically 13% above single crystals' measured values and 50% above polycrystals', and one in ten was off by a factor of 2."}, "notes": ["Mg and Zn are ordered here on sites with like surroundings, over which a real sample may mix them at random. The conductivity is the ordered model's. Scattering by disorder is left out, so the disordered alloy's may be several times lower, above all where it mixes unlike masses.", "The conductivity is a mean over directions, for the perfect lattice as it is at 0 K, whether or not that survives to this temperature.", "The force constants were fitted to the forces in 142 randomly displaced supercells, with Born charges found by perturbation theory with r²SCAN.", "The strongest bonds set the cubic forces' share, which says little of a loosely held atom.", "The carriers' medians are weighted by the heat that each mode carries, and that of the free path needn't be the product of the other two. These medians follow whichever modes still carry the heat, so more scattering can raise them.", "Branches are counted from the lowest at each wavevector.", "The phonons' mesh has 810 wavevectors, and a listed mode's share of the heat is that of all its equivalent wavevectors together. The modes nearest Γ also stand for the longer waves that the mesh misses, so their shares, and those of the lowest frequencies, depend on the mesh.", "Tunnelling between branches is in the conductivity, and is left out of the shares of the heat and of the medians.", "The grains' walls are taken to scatter every phonon. The values by axis within one grain include tunnelling.", "This cell is nearly made up of copies of a smaller one, whose branches it folds together, so tunnelling's share isn't settled. In our test, on structures that a learned potential relaxed and with its forces, practically pure MgO, Si and AlN in cells of 16 to 64 atoms got 11 to 25% less conductivity than in their own cells, and up to 22% of it counted as tunnelling, against under 1%.", "An element's sites are numbered in the order in which the structure lists them.", "Wavevectors q are in the reciprocal axes of the conventional cell. After ≡ comes the shortest equivalent one.", "The remaining notes are on the crystal's structure and ground state.", "The gap in r²SCAN is typically 20 to 30% too narrow, by our tests."], "caution": "The crystal's structure or ground state is in some doubt; see the notes after the results.", "values": {"conductivity_W_per_m_K": 27, "conductivity_by_axis_W_per_m_K": {"a": 29, "b": 24, "c": 31}, "principal_conductivities_W_per_m_K": [24, 26, 32], "isotopically_pure_conductivity_W_per_m_K": 29, "conductivity_in_100_nm_grains_W_per_m_K": 14, "conductivity_by_axis_within_one_100_nm_grain_W_per_m_K": {"a": 14, "b": 12, "c": 16}, "frequency_below_which_heat_is_carried_in_100_nm_grains_cm-1": {"50%": 106, "90%": 277}, "percent_of_heat_by_the_lowest_three_branches_in_100_nm_grains": 62, "lattice_thermal_diffusivity_mm2_per_s": 10, "isochoric_heat_capacity_MJ_per_m3_K": 2.62, "heat_carriers": {"median_free_path_nm": 110, "median_speed_km_per_s": 4.1, "median_lifetime_ps": 25, "percent_of_heat_capacity_that_carries_half_the_heat": 1.1}, "frequency_below_which_heat_is_carried_cm-1": {"50%": 79, "90%": 222}, "percent_of_heat_by_frequency_cm-1": {"0 to 50": 19, "50 to 100": 48, "100 to 150": 17, "150 to 200": 5, "200 to 250": 4, "250 to 300": 3, "over 300": 4}, "percent_of_heat_by_branch": {"1": 29, "2": 30, "3": 21, "4": 2, "5": 2, "6": 1, "7 to 36": 16}, "modes_that_carry_the_most_heat": [{"branch": 3, "at": "q = (0, 1/5, 0)", "equivalent_wavevectors": 2, "frequency_cm-1": 50, "speed_km_per_s": 7.2, "lifetime_ps": 100, "percent_of_heat": 2.6}, {"branch": 2, "at": "q = (1/9, 0, −1/9)", "equivalent_wavevectors": 2, "frequency_cm-1": 37, "speed_km_per_s": 4.5, "lifetime_ps": 240, "percent_of_heat": 2.4}, {"branch": 3, "at": "q = (1/9, 1/5, 0)", "equivalent_wavevectors": 4, "frequency_cm-1": 70, "speed_km_per_s": 7.1, "lifetime_ps": 46, "percent_of_heat": 1.9}, {"branch": 3, "at": "q = (0, 1/5, 1/9)", "equivalent_wavevectors": 4, "frequency_cm-1": 69, "speed_km_per_s": 6.9, "lifetime_ps": 48, "percent_of_heat": 1.9}, {"branch": 1, "at": "q = (1/9, 0, −1/9)", "equivalent_wavevectors": 2, "frequency_cm-1": 34, "speed_km_per_s": 4.2, "lifetime_ps": 220, "percent_of_heat": 1.9}, {"branch": 2, "at": "q = (1/9, 1/5, 0)", "equivalent_wavevectors": 4, "frequency_cm-1": 44, "speed_km_per_s": 5.1, "lifetime_ps": 80, "percent_of_heat": 1.7}, {"branch": 3, "at": "q = (1/9, 0, 0)", "equivalent_wavevectors": 2, "frequency_cm-1": 57, "speed_km_per_s": 8.0, "lifetime_ps": 53, "percent_of_heat": 1.6}, {"branch": 3, "at": "q = (0, 0, 1/9)", "equivalent_wavevectors": 2, "frequency_cm-1": 58, "speed_km_per_s": 7.9, "lifetime_ps": 48, "percent_of_heat": 1.4}], "heat_capacity_weighted_anharmonic_linewidth_percent_of_frequency": 0.68, "cubic_forces_at_classical_thermal_displacements_percent_of_harmonic": 19, "four_phonon_percent_of_heat_carrying_phonons_scattering": 4, "tunnelling_percent_of_conductivity": null}, "structure": {"cell": {"a": 5.581, "b": 9.655, "c": 5.591, "beta": 109.63}, "sites": [["Mg", "4a", 0, 0.0829, 0], ["Mg", "4a", 0.0025, 0.251, 0.5004], ["Zn", "4a", 0.0031, 0.416, 0.0025], ["O", "4a", 0.3751, 0.0837, 0.1251], ["O", "4a", 0.3763, 0.2515, 0.6271], ["O", "4a", 0.3798, 0.4159, 0.1264]], "relaxed_in": "r²SCAN", "starting_structure": "a calculated one from the Alexandria database"}, "ground_state": {"method": "r²SCAN", "program": "dft", "energy_above_hull_meV_per_atom": 94, "magnetic_order": "none"}, "notes_on_the_results": {"notes": ["The direction of the lowest principal value lies along b.", "The conductivity would be 5% higher without four-phonon scattering, and 1% lower in the relaxation-time approximation.", "Our own correction for the longest sound waves, which phono3py's mesh samples poorly, gives 12% of the conductivity.", "By the fitted force constants, the lowest optical mode at Γ is 119 cm⁻¹, moving the atoms mostly along b, with 61% of its kinetic energy on Zn, 20% on O and 19% on Mg; and the lowest mode of the waves that double the cell, at the zone-boundary point q = (1, 0, 0) ≡ (0, 1, 0), is 82 cm⁻¹, with 63% of its kinetic energy on Zn, 22% on O (12% on O1) and 15% on Mg (15% on Mg1). A mode can be low because its atoms are heavy, so these shares needn't show which atom is held most loosely.", "A separate calculation of its harmonic spectrum, by frozen waves, found no imaginary mode at its own wavevectors.", "The remaining notes are on the crystal's structure and ground state.", "Another structure of this formula, one from the Materials Project in space group P-3m1, lies 60 meV per atom below the crystal."]}, "run_times": {"this_property": ["Drawing of randomly displaced supercells: 2 s on 4 vCPUs (AMD EPYC).", "r²SCAN single point, 36 runs: from 6 s (60 atoms, 2×2×2 k-mesh) to 13 s (48 atoms, 12 k-points) on 16 vCPUs (AMD EPYC), summing to 5.8 min.", "r²SCAN single point, 110 runs: from 9 s (36 atoms, 2×2×2 k-mesh) to 25 s (60 atoms, 6 k-points) on 4 vCPUs (AMD EPYC), summing to 32 min.", "r²SCAN DFPT permittivity and Born charges with their ground state (12 atoms, 4×4×4 k-mesh, further k-points of its own for the field's response): 18 s on 16 vCPUs (AMD EPYC).", "phono3py and FourPhonon, phonon Boltzmann transport with three-phonon scattering and randomly sampled four-phonon processes, after a fit of force constants to given forces (12 atoms, 810 three-phonon q-points): 8.5 min on 16 vCPUs (Intel Xeon).", "Together these used 6.1 vCPU-hours."]}}